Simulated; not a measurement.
{"material": "amorphous SiO₂/largely crystalline HfO₂ with an oxide layer of 75% B and 25% Ti", "family": "dipole layers between amorphous silica and largely crystalline hafnia", "design": {"dopant": "B", "codopant": "Ti", "share": 25}, "added_cations_1e14_per_cm2": {"B": 5.44, "Ti": 1.81}, "method": "Learned potentials made this structure. NEP89 quenched the two films, and PET-MAD relaxed them, and then, with every mass set to 25 u, melted the middle of the stack at 5000 K, held it at 3200 K for 4.5 ps, cooled it to 1400 K in 9 ps and then to 100 K, and relaxed it. r²SCAN at 500 eV (PAW, Γ point, dipole correction) then relaxed it for up to 12 steps, towards 0.12 eV/Å. Atoms tagged 0 stayed where the potentials put them, and those tagged 2 moved as one body. The undoped stacks' and crystalline oxides' values were calculated beforehand in the DFT code, with the same PAW files. A threshold shift is the vacuum step of a blank, which is the same stack with a layer of HfO₂, less this stack's.", "check_against_measurements": "This method missed its check: for six elements, differences between mean shifts were 0.32 V off, where 0.25 was allowed and predicting no change gives 0.44. That supports a large change's direction, and not its size. The other quantities are unchecked. No measured shift was compared for B. Measured with Ti alone, in other stacks: about +0.25 V for 1 nm of its oxide (Maeng et al., Applied Physics Letters 96, 082905, 2010).", "limits": "There is no silicon channel, gate metal or fixed charge, and the layer was put at the interface by hand. The potentials have no explicit long-range electrostatics. PET-MAD's energies favour large dipoles more than r²SCAN's do, so it probably exaggerates differences between layers. The slab's free faces can set its gap. The melt's height is fixed by an assumed volume for each oxide, which the added thickness mostly repeats.", "note": "This is one small glass. Its step scatters from glass to glass by 0.6 to 1.2 V, depending on the layer, so only the mean of many is a prediction. A state's shares are as the DFT code divides it among the atoms, and another division would give other shares.", "zero_of_the_shifts": "The blank only adds HfO₂ to HfO₂, which should shift nothing, yet its vacuum step lies 0.26 ± 0.05 V from that of the stack with no layer, for an unknown cause. So the zero of these shifts is unsure by about that much, and those from the blank were mostly more negative than the measured ones. This layer's mean shift is negative from the blank and positive from the stack with no layer, so the calculation doesn't show which way it moves a threshold.", "threshold_shift_of_all_cells_V": {"mean": -0.088, "standard_error": 0.072, "cells": 128, "mean_from_the_stack_with_no_layer": 0.177}, "r2SCAN": {"vacuum_step_hafnia_less_silica_eV": -0.591, "slab_gap_eV": 2.954, "highest_filled_state_shares": {"O": 0.95, "Si": 0.0, "Hf": 0.05, "B": 0.0, "Ti": 0.0}, "lowest_empty_state_shares": {"O": 0.19, "Si": 0.0, "Hf": 0.02, "B": 0.01, "Ti": 0.77}, "threshold_shift_V": 0.137, "largest_force_left_eV_per_angstrom": 0.755, "dopants": {"B": {"effective_coordination_number": 2.93, "oxygen_bond_angstrom": 1.367, "share_of_its_oxygens_on_Si": 0.44, "share_of_its_oxygens_on_Hf": 0.44}, "Ti": {"effective_coordination_number": 4.84, "oxygen_bond_angstrom": 1.919, "share_of_its_oxygens_on_Si": 0.09, "share_of_its_oxygens_on_Hf": 0.82}}, "Si_O_Si_bridges": 41, "oxygens_on_one_Si": 14, "O_O_bonds": 0}, "structure_from_the_learned_potentials": {"cell_angstrom": [10.5, 10.5, 29.0], "elements": "O O Si Si Si O O O Si O O Si O O Si O Si O Si Si O O O O O Si O Si O O O O Si O Si Si O O Si O O O O Si O O O O O O Si O O Si O O O O O O Si O Si O Si Si O O O Si Si O O O O O O O Hf O O Hf O Hf O Hf Hf O Hf O Hf Hf O O Hf O O O Hf O O O O O O Hf O O Hf O O Hf O O Hf O Hf O Hf O Hf Hf Hf O Hf O Hf O O O Hf O O O O O O O O O Hf O O Hf B B B O O O O B B O Ti O B O O O Ti O O O O", "tags": "111000111001100110111010000111100000001000100111101011110011111010111000221111211121221112211211222122211221112111112111122122111212121122111112111111111111111111111", "positions_angstrom": [[4.868, 8.584, 10.166], [7.747, 4.284, 12.249], [2.208, 6.182, 11.225], [5.177, 0.056, 6.964], [10.236, 8.836, 7.35], [8.065, 0.122, 8.664], [1.916, 2.458, 12.9], [9.636, 0.048, 11.233], [9.274, 4.872, 12.322], [1.141, 4.42, 7.744], [4.697, 5.555, 5.784], [1.325, 3.298, 11.667], [10.254, 3.776, 11.565], [2.021, 5.082, 5.379], [1.091, 3.98, 6.178], [1.518, 7.2, 12.258], [5.021, 7.528, 11.36], [6.965, 6.523, 6.927], [9.002, 9.862, 9.848], [4.693, 4.019, 9.37], [1.408, 6.299, 9.788], [5.476, 10.496, 8.527], [8.057, 6.631, 9.302], [4.266, 1.364, 6.565], [8.49, 2.088, 6.935], [3.159, 6.142, 5.91], [2.283, 10.496, 5.594], [4.861, 10.176, 9.971], [2.128, 4.702, 11.828], [1.722, 2.454, 10.317], [5.488, 4.207, 10.782], [9.384, 10.019, 6.554], [2.674, 8.983, 6.108], [4.204, 9.258, 6.685], [2.622, 1.268, 6.578], [8.585, 3.684, 6.591], [8.774, 4.814, 7.771], [2.877, 6.382, 7.497], [2.832, 1.606, 9.505], [6.706, 0.15, 6.358], [2.934, 7.616, 5.226], [1.292, 8.655, 6.939], [0.536, 9.302, 13.289], [8.154, 0.487, 7.086], [1.854, 2.555, 5.999], [5.835, 0.291, 11.107], [3.245, 4.705, 9.359], [4.494, 6.894, 14.818], [4.219, 2.462, 9.229], [9.471, 7.399, 7.158], [2.561, 10.441, 17.047], [7.084, 4.106, 6.0], [9.096, 6.37, 11.644], [9.782, 10.283, 12.87], [4.907, 8.225, 12.825], [6.473, 6.828, 11.289], [10.009, 3.853, 5.745], [5.543, 4.683, 8.148], [3.779, 6.543, 11.165], [8.105, 8.751, 10.63], [7.975, 7.156, 10.784], [4.633, 3.767, 18.279], [1.417, 8.0, 13.646], [2.164, 1.002, 8.137], [6.133, 4.317, 12.272], [2.068, 5.464, 8.56], [5.703, 2.997, 13.116], [3.368, 0.26, 10.232], [9.636, 2.937, 18.436], [8.352, 6.4, 7.79], [6.032, 5.204, 6.674], [10.206, 9.215, 8.931], [9.305, 3.29, 22.13], [1.799, 10.151, 21.511], [10.194, 5.129, 19.922], [3.631, 0.969, 17.84], [1.357, 10.157, 18.023], [1.428, 7.02, 17.824], [3.241, 8.551, 21.959], [5.602, 4.888, 15.544], [9.903, 5.128, 16.762], [8.352, 8.71, 18.511], [9.883, 8.634, 23.774], [5.88, 3.773, 20.881], [1.829, 1.556, 23.436], [3.01, 1.514, 21.773], [8.395, 1.617, 17.51], [4.908, 5.649, 20.803], [3.04, 1.491, 14.179], [4.059, 3.333, 21.926], [8.616, 1.372, 21.925], [0.433, 10.45, 19.782], [7.468, 9.202, 20.166], [6.74, 4.707, 22.67], [5.86, 10.425, 20.881], [4.126, 2.474, 15.399], [9.696, 6.984, 21.888], [7.142, 7.698, 23.701], [5.867, 6.571, 22.749], [1.806, 3.42, 17.961], [9.81, 10.126, 21.634], [1.434, 3.506, 21.636], [1.91, 8.602, 23.59], [10.306, 1.71, 20.566], [3.028, 7.922, 20.055], [0.556, 6.877, 23.349], [1.653, 6.766, 21.651], [2.261, 1.551, 19.775], [8.686, 4.841, 18.314], [2.357, 5.058, 19.819], [1.822, 4.982, 23.659], [5.601, 3.142, 16.592], [9.19, 0.228, 18.722], [1.117, 7.039, 14.929], [0.572, 4.825, 15.354], [7.587, 4.424, 20.123], [8.649, 5.194, 21.89], [10.291, 8.506, 19.587], [0.746, 3.33, 19.638], [6.654, 0.871, 13.167], [0.911, 6.856, 19.688], [2.953, 5.127, 21.95], [0.441, 3.339, 23.33], [4.536, 1.559, 20.041], [8.312, 8.494, 22.296], [9.825, 1.374, 23.618], [5.605, 9.872, 17.28], [8.594, 6.791, 18.417], [6.865, 2.074, 15.073], [7.309, 10.288, 22.294], [4.97, 7.516, 19.462], [9.846, 5.165, 23.671], [2.536, 5.166, 16.18], [5.326, 8.342, 21.512], [7.384, 6.808, 21.371], [7.464, 3.57, 17.317], [3.871, 6.718, 23.011], [4.237, 10.475, 22.197], [4.927, 9.605, 19.277], [0.399, 2.826, 15.155], [2.765, 7.185, 16.429], [6.812, 1.926, 21.092], [5.828, 9.879, 15.236], [0.617, 10.224, 23.224], [10.106, 1.794, 14.802], [5.251, 5.682, 14.548], [6.414, 2.078, 13.808], [10.103, 1.242, 13.528], [4.298, 0.564, 12.964], [7.785, 9.887, 16.788], [6.316, 8.104, 17.949], [4.164, 7.897, 13.895], [5.514, 0.529, 12.394], [9.204, 1.223, 15.7], [3.078, 4.694, 18.054], [2.149, 0.412, 15.574], [3.518, 1.383, 19.146], [9.878, 5.094, 13.779], [5.486, 5.496, 13.208], [3.573, 9.134, 16.856], [7.475, 10.494, 14.957], [6.327, 1.293, 17.613], [2.943, 8.488, 14.147], [4.027, 6.503, 17.931], [8.509, 9.646, 13.688]]}, "structure_after_r2SCAN": {"cell_angstrom": [10.5, 10.5, 29.0], "elements": "O O Si Si Si O O O Si O O Si O O Si O Si O Si Si O O O O O Si O Si O O O O Si O Si Si O O Si O O O O Si O O O O O O Si O O Si O O O O O O Si O Si O Si Si O O O Si Si O O O O O O O Hf O O Hf O Hf O Hf Hf O Hf O Hf Hf O O Hf O O O Hf O O O O O O Hf O O Hf O O Hf O O Hf O Hf O Hf O Hf Hf Hf O Hf O Hf O O O Hf O O O O O O O O O Hf O O Hf B B B O O O O B B O Ti O B O O O Ti O O O O", "tags": "111000111001100110111010000111100000001000100111101011110011111010111000221111211121221112211211222122211221112111112111122122111212121122111112111111111111111111111", "positions_angstrom": [[4.869, 8.563, 10.101], [7.634, 4.381, 12.376], [2.091, 6.227, 11.23], [5.177, 0.056, 6.964], [10.236, 8.836, 7.35], [8.065, 0.122, 8.664], [1.587, 2.451, 12.932], [9.372, 0.273, 11.099], [9.201, 4.878, 12.368], [1.141, 4.42, 7.744], [4.697, 5.555, 5.784], [1.188, 3.338, 11.65], [10.122, 3.815, 11.499], [2.021, 5.082, 5.379], [1.091, 3.98, 6.178], [1.339, 7.277, 12.185], [4.963, 7.541, 11.334], [6.965, 6.523, 6.927], [8.967, 9.865, 9.806], [4.689, 4.043, 9.392], [1.362, 6.3, 9.752], [5.476, 10.496, 8.527], [8.072, 6.617, 9.309], [4.266, 1.364, 6.565], [8.49, 2.088, 6.935], [3.159, 6.142, 5.91], [2.283, 10.496, 5.594], [4.85, 10.155, 9.951], [2.014, 4.73, 11.817], [1.715, 2.461, 10.351], [5.441, 4.282, 10.822], [9.384, 10.019, 6.554], [2.674, 8.983, 6.108], [4.204, 9.258, 6.685], [2.622, 1.268, 6.578], [8.585, 3.684, 6.591], [8.774, 4.814, 7.771], [2.877, 6.382, 7.497], [2.821, 1.616, 9.517], [6.706, 0.15, 6.358], [2.934, 7.616, 5.226], [1.292, 8.655, 6.939], [0.31, 9.563, 12.912], [8.154, 0.487, 7.086], [1.854, 2.555, 5.999], [5.863, 0.297, 11.046], [3.24, 4.724, 9.366], [3.936, 7.103, 14.581], [4.211, 2.479, 9.266], [9.471, 7.399, 7.158], [1.828, 10.531, 16.829], [7.084, 4.106, 6.0], [9.035, 6.376, 11.7], [9.419, 10.404, 12.702], [4.855, 8.342, 12.74], [6.425, 6.84, 11.262], [10.009, 3.853, 5.745], [5.543, 4.683, 8.148], [3.658, 6.619, 11.191], [8.152, 8.724, 10.635], [7.948, 7.144, 10.79], [3.863, 3.877, 18.236], [1.226, 8.338, 13.386], [2.164, 1.002, 8.137], [6.016, 4.481, 12.34], [2.068, 5.464, 8.56], [5.537, 3.226, 13.241], [3.354, 0.238, 10.194], [8.811, 3.09, 18.175], [8.352, 6.4, 7.79], [6.032, 5.204, 6.674], [10.206, 9.215, 8.931], [8.437, 3.492, 21.877], [0.931, 10.352, 21.258], [9.348, 5.23, 19.728], [2.814, 1.149, 17.596], [0.617, 10.259, 17.801], [0.719, 7.013, 17.621], [2.374, 8.752, 21.707], [4.769, 5.003, 15.462], [9.073, 5.226, 16.497], [7.622, 8.859, 18.35], [9.016, 8.836, 23.522], [4.989, 3.949, 20.546], [0.962, 1.757, 23.183], [2.143, 1.716, 21.52], [7.596, 1.763, 17.205], [4.042, 5.842, 20.58], [2.698, 1.204, 13.926], [3.191, 3.534, 21.673], [7.748, 1.573, 21.672], [-0.376, 10.665, 19.536], [6.655, 9.393, 19.94], [5.872, 4.908, 22.418], [5.013, 10.633, 20.631], [3.576, 2.322, 15.199], [8.828, 7.186, 21.636], [6.274, 7.899, 23.448], [4.999, 6.772, 22.497], [0.895, 3.79, 17.602], [8.942, 10.327, 21.382], [0.567, 3.708, 21.384], [1.043, 8.804, 23.337], [9.479, 1.91, 20.322], [2.254, 8.095, 19.823], [-0.312, 7.078, 23.097], [0.785, 6.968, 21.398], [1.407, 1.798, 19.47], [7.894, 4.995, 18.073], [1.523, 5.21, 19.609], [0.954, 5.183, 23.406], [4.808, 3.237, 16.483], [8.397, 0.402, 18.463], [0.838, 7.664, 14.775], [0.074, 4.521, 15.603], [6.7, 4.654, 19.836], [7.782, 5.396, 21.638], [9.553, 8.732, 19.41], [-0.092, 3.496, 19.384], [6.52, 1.108, 13.117], [-0.017, 6.991, 19.427], [2.085, 5.328, 21.698], [-0.426, 3.54, 23.078], [3.662, 1.694, 19.814], [7.444, 8.695, 22.043], [8.958, 1.575, 23.365], [4.931, 9.962, 17.05], [8.12, 6.969, 18.269], [6.311, 2.047, 15.2], [6.441, 10.489, 22.041], [4.249, 7.693, 19.325], [8.978, 5.366, 23.418], [2.0, 5.315, 16.003], [4.458, 8.544, 21.26], [6.486, 7.031, 21.072], [6.634, 3.722, 17.121], [3.004, 6.919, 22.758], [3.37, 10.676, 21.945], [4.17, 9.767, 18.994], [-0.258, 2.645, 15.324], [2.114, 7.316, 16.296], [5.95, 2.136, 20.827], [5.238, 9.948, 14.964], [-0.25, 10.425, 22.971], [9.523, 1.679, 14.746], [4.708, 5.856, 14.442], [6.12, 2.21, 13.88], [9.629, 1.343, 13.422], [4.213, 0.824, 12.684], [7.063, 9.918, 16.598], [5.622, 8.191, 17.774], [3.911, 8.186, 13.681], [5.459, 0.711, 12.25], [8.556, 1.034, 15.502], [2.364, 4.933, 17.946], [1.494, 0.416, 15.32], [2.674, 1.559, 18.889], [9.894, 5.012, 13.793], [5.316, 5.692, 13.21], [2.909, 9.26, 16.652], [7.003, 10.383, 14.755], [5.574, 1.364, 17.536], [2.766, 8.966, 13.633], [3.363, 6.59, 17.822], [8.181, 9.643, 13.492]]}, "run_times": ["melt and quench of 2 cells with the learned potential PET-MAD, 64 runs (165 atoms): 2,406 to 5,073 s each on 4 vCPUs (AMD EPYC, Intel Xeon).", "r²SCAN relaxation, 128 runs (165 atoms): 118 to 1,093 s each on 16 vCPUs (AMD EPYC, Intel Xeon).", "HSE06 single point, 4 runs (165 atoms): 463 to 652 s each on 16 vCPUs (AMD EPYC, Intel Xeon)."]}